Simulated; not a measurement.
{"formula": "Zr2Ti2SbAs", "space_group": "I4mm", "property": "Mössbauer parameters", "of": {"nucleus": "121Sb"}, "method": {"name": "r²SCAN", "program": "dft", "known_error": "In our tests its isomer shifts missed 16 measured ones by 0.5 mm/s on average, and its quadrupole couplings missed 83 measured ones of various elements, three of them Sb's, by 10% in the median."}, "notes": ["The parameters are for atoms at rest. Velocities are for the γ ray of 37.13 keV. The coupling is eQVzz, for the ground level's tabulated quadrupole moment Q of −543 mb (Stone, IAEA, INDC(NDS)-0833, 2021).", "The isomer shift is against InSb, from the density at the nucleus by a straight line that is fitted to the measured shifts of 16 sites. In our tests that line put InSb itself at +0.47 mm/s, and not at zero. How well it ranks similar crystals hasn't been tested.", "Spin–orbit coupling is left out, which can move the gradients at and beside Sb. In our tests it moved some heavy elements' by next to nothing, and Bi's in Bi₂Se₃ by over half."], "values": {"sites": {"Sb": {"isomer_shift_mm_per_s": 2.38, "quadrupole_coupling_mm_per_s": -1.73, "Vzz_1e21_V_per_m2": 3.94, "asymmetry": 0, "Vzz_axis": "along c (towards a neighbouring Zr)"}}}, "structure": {"cell": {"a": 3.874, "c": 15.305}, "sites": [["Zr", "2a", 0, 0, 0], ["Zr", "2a", 0, 0, 0.3607], ["Ti", "4b", 0, 0.5, 0.1693], ["Sb", "2a", 0, 0, 0.804], ["As", "2a", 0, 0, 0.5454]], "relaxed_in": "r²SCAN", "starting_structure": "a calculated one from the Open Quantum Materials Database"}, "ground_state": {"method": "r²SCAN", "program": "dft", "energy_above_hull_meV_per_atom": 21, "magnetic_order": "none"}, "notes_on_the_results": {"notes": ["By Löwdin's projections, Sb's valence shell holds 1.45 s and 3.79 p electrons, of which the p orbital along the axis of Vzz holds 1.27 electrons, and the two across it 1.26 each on average. These counts move charge from anions to cations, so they compare only between sites with like neighbours, and to about 0.03 electron. In our tests an imbalance of under 0.2 electron followed the gradient poorly. In a few test crystals an s electron was worth about −19 mm/s of shift, and a p electron +1."]}, "run_times": {"this_property": ["r²SCAN single point with electric field gradients (6 atoms, 3,456 k-points): 21 s on 16 vCPUs (AMD EPYC).", "r²SCAN single point with electric field gradients (6 atoms, 1,728 k-points): 32 s on 4 vCPUs (AMD EPYC).", "r²SCAN single point (6 atoms, 784 k-points): 26 s on 4 vCPUs (AMD EPYC).", "Together these used 9.5 vCPU-minutes."]}}